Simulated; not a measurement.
{"subject": "A step of wet etching: the Si–Si bond of SiH₂F–SiH₃, attacked in water by F⁻ with NH₄⁺, with 3 further water molecules", "context": "The cluster is a free molecule that stands for one site of silicon, with no lattice to hold it. The etchant is met in ammonium fluoride. Clusters and etchants are crossed systematically, so this needn't be a workable etch, and one step's rate isn't a film's etch rate.", "cluster_smiles": "F[SiH2:1][SiH3:2]", "etchant_smiles": "[F-:3].[NH4+]", "numbered_atoms": "1 is the centre, 2 leaves it, and 3 or an atom like it attacks. Protons on N, O, S and halogens are free to move, so the names are of the starting forms.", "total_charge": 0, "method": {"search": "A learned potential (OrbMol-v2), with a correction for the solvent that we fitted to DFT, searched at random for the complexes, intermediates and saddles, with protons passing directly or by way of the other molecules. It kept only paths on which the named etchant breaks the named bond, though a water may bind the centre too, and which leave the cluster's other bonds whole. So an attack by another of the molecules, on another bond or on a capping group may be faster. Most of that search ran on a quicker network that we taught to copy the potential, which then refined the lowest. All structures are closed shells, so no path by way of radicals, or of the solid's own electrons and holes, was searched.", "structures_and_vibrations": "B3LYP-D4 in PySCF, in a C-PCM continuum of water with SMD's radii (but at least 2 Å for metals), then converged the lowest candidates, followed each saddle downhill to both its ends by relaxations in short steps, and gave the vibrations, by differences of its forces. Its basis is def2-SVP on H to F, and def2-TZVP on heavier atoms without the main groups' f functions, with diffuse functions on N, chalcogens and halogens. Every structure, vibration and energy here is from DFT or beyond. ", "energies": "Final energies are single points by PySCF, in the def2-TZVPD basis with density fitting, in SMD's continuum of water at 25 °C, with SMD18's radii for Br and I and at least 2 Å for each metal. Elements past Kr have def2's scalar-relativistic core potentials, and there is no other relativity, no spin–orbit coupling and no counterpoise correction. The second continuum is C-PCM, with 1.2 times the van der Waals radii (1.32 Å for H, and at least 2.4 Å for metals) and no surface tensions. The values in a vacuum are on the same structures. There most ions with two or more negative charges don't bind their last electrons, which only the basis holds in. CCSD(T) is a composite estimate of its basis limit in a vacuum, with ωB97M-V's solvation energy added: Hartree–Fock in quadruple zeta, MP2's correlation extrapolated from triple and quadruple zeta (both by PySCF), and Psi4's DLPNO-CCSD(T) less its local MP2 in triple zeta, with its normal cut-offs, but for a tight one on pairs and looser ones on triples. The bases are jun-cc-pV(n+d)Z for H, B to F and Al to Cl, cc-pwCVnZ for the d block, and aug-cc-pwCVnZ less its highest diffuse shell for the heavier p block, with core potentials from Cu on. The d block's outer cores and the heavier p block's d shells are correlated, and other cores are frozen. On 14 small reactions of ours, the local approximation was 0.014 eV (0.6% of their mean size) from canonical CCSD(T) on average, and at most 0.04 eV (3%), and bound every complex a little too weakly.", "charges_and_bond_orders": "Charges, Wiberg's bond orders (both in intrinsic atomic orbitals) and frontier levels are ωB97M-V's in SMD. Atoms are numbered by their lines in that point's own structure, and angles are in degrees.", "free_energies": "A free energy adds to each method's energy the zero-point and thermal terms of a rigid rotor and harmonic oscillator, with Grimme's free-rotor entropy for soft modes, at 1 mol/L. Each state is the lowest arrangement that was found for it, with no symmetry number or entropy of conformers, so values are for one bond. Changes of conformer and of hydrogen bonds, the moves of protons away from an intermediate's centre or within the reactants' and products' complexes, and a metal's uptake of water are all taken to be fast.", "barriers_and_rates": "The barrier is the largest rise in free energy along the path, from the separate reactants, their complex, or any intermediate that is reached before that rise's top. B3LYP-D4, with estimated thermal terms, judges which minima off the path are so reached. But where such a minimum seemed deep enough to raise the barrier, and its way in lay within about 30 kJ/mol of that top, ωB97M-V at 25 °C settles it for all methods. Every method's barrier is along the path that is lowest by ωB97M-V, which needn't be its own lowest. Rates are Eyring's, with no tunnelling or recrossing. The continuum is that of pure water at 25 °C at every temperature, which is a rough stand-in for a hot or concentrated bath, and its own entropy is counted in the energy. Bringing molecules together costs a gas's entropy here, so a barrier from the separate reactants probably grows too fast with temperature, by roughly 15 kJ/mol in 100 K, and these rates give no reliable activation energy."}, "known_errors": "These calculations missed their check against measurements, in every method. On 31 measured rates of molecules in water, ωB97M-V's barriers are 13 kJ/mol (17%) off on average, which is over a hundredfold in rate. It orders 49 of 53 clearly different pairs of molecules' rates rightly, but its differences are about as far off as the measured ones are large. Against 19 etch rates of Si, Ge and their compounds, each taken as one site's barrier, it's 27 kJ/mol (30%) off, and orders only 16 of 21 clear pairs rightly, so it doesn't predict selectivities. Its 22 activation energies are 30 kJ/mol (51%) too low on average. No molecule tested an oxidation, fluoride's attack on Si, or any bond of Si or Ge but Si–O, and nothing tested HfO₂, ZrO₂, a low-k film or any III–V compound but AlN. For Si–Si and Si–H bonds, ωB97M-V's barriers are 4 kJ/mol (5%) off on average against five etch rates of silicon, in baths with no oxidant. In our own tests, three new searches in place of the one, with an earlier and less thorough way of following them up, moved 102 barriers by 4 kJ/mol (6%) on average, 13 of them by over 10, and by at most 26. Converging and vibrating the structures again in a triple-zeta basis on every atom moved 21 smaller cases' barriers by 1.2 kJ/mol (1.4%) on average, and by at most 4. The forces leave out the grid's response. Adding it, on a finer grid, moved 34 structures' free energies by 0.3 kJ/mol on average (0.4% of a typical barrier), and by at most 3.", "separate_reactants": {"about": "The zero of every level is the cluster alone at 1 mol/L, and the etchant together with its waters at 1 mol/L, each in the continuum. That leaves out the coming together of F⁻ and NH₄⁺ from a dilute bath, whose free energy is −6 kJ/mol by ωB97M-V at 1 mol/L, from three waters round each. The etchant's waters are arranged as in a further search, for forms with fewer hydrogen bonds, whose softer vibrations lower the free energy. ", "cluster": {"centre": "Si2", "centre's_charge": 0.93, "centre's_neighbours": [{"atoms": "Si2–Si3", "group": "SiH₃, which leaves", "length_ang": 2.348, "bond_order": 0.98, "charge": 0.37}, {"atoms": "Si2–F1", "group": "F", "length_ang": 1.64, "bond_order": 0.6, "charge": -0.6, "hydrogen_bonds_accepted": 0, "angle_from_the_leaving_atom": 109}, {"atoms": "Si2–H4", "group": "H", "length_ang": 1.483, "bond_order": 0.92, "charge": -0.16, "angle_from_the_leaving_atom": 113}, {"atoms": "Si2–H5", "group": "H", "length_ang": 1.483, "bond_order": 0.92, "charge": -0.16, "angle_from_the_leaving_atom": 113}], "highest_filled_eV": -10.294, "lowest_empty_eV": 0.876}, "etchant_with_its_waters": {"molecules": "F⁻ + NH₄⁺ + 3 H₂O", "highest_filled_eV": -11.274, "imaginary_modes_counted_as_real_per_cm": ["50i", "33i", "23i", "15i"]}}, "mechanism": "associative: the centre takes a new group, and the bond breaks afterwards", "lowest_path_found": [{"point": "the reactants' complex", "molecules": "Si₂H₅F + F⁻ + NH₄⁺ + 3 H₂O", "free_energy_at_25_C_kJ_per_mol": {"ωB97M-V": 35.3, "PBE0-D3(BJ)": 34.3, "r²SCAN-D4": 34.8, "LC-ωPBE-D3(BJ)": 37.1, "CCSD(T)": 43.2, "ωB97M-V in C-PCM": 32.4}, "energy_without_thermal_terms_by_ωB97M-V_kJ_per_mol": -36.5, "centre": "Si2", "centre's_charge": 0.9, "centre's_neighbours": [{"atoms": "Si2–Si3", "group": "SiH₃, which leaves", "length_ang": 2.347, "bond_order": 0.98, "charge": 0.35}, {"atoms": "Si2–F1", "group": "F", "length_ang": 1.671, "bond_order": 0.54, "charge": -0.63, "hydrogen_bonds_accepted": 0, "angle_from_the_leaving_atom": 103}, {"atoms": "Si2–H9", "group": "H", "length_ang": 1.477, "bond_order": 0.92, "charge": -0.17, "angle_from_the_leaving_atom": 117}, {"atoms": "Si2–H10", "group": "H", "length_ang": 1.478, "bond_order": 0.92, "charge": -0.17, "angle_from_the_leaving_atom": 116}]}, {"point": "held point 1", "what": "No lower saddle was found for this part, in which Si2–F4 forms. In its place this is the structure relaxed with Si2–F4 held apart, from which DFT falls to the bonded side when it's let go.", "force_left_on_that_bond_eV_per_ang": 0.03, "free_energy_at_25_C_kJ_per_mol": {"ωB97M-V": 39.9, "PBE0-D3(BJ)": 36.6, "r²SCAN-D4": 37.8, "LC-ωPBE-D3(BJ)": 40.3, "CCSD(T)": 43.6, "ωB97M-V in C-PCM": 41.6}, "energy_without_thermal_terms_by_ωB97M-V_kJ_per_mol": -23.6, "centre": "Si2", "centre's_charge": 0.92, "centre's_neighbours": [{"atoms": "Si2–Si3", "group": "SiH₃, which leaves", "length_ang": 2.351, "bond_order": 0.98, "charge": 0.36}, {"atoms": "Si2–F1", "group": "F", "length_ang": 1.643, "bond_order": 0.6, "charge": -0.6, "hydrogen_bonds_accepted": 0, "angle_from_the_leaving_atom": 108}, {"atoms": "Si2–F4", "group": "F", "length_ang": 3.679, "bond_order": 0, "charge": -0.7, "hydrogen_bonds_accepted": 3, "angle_from_the_leaving_atom": 71}, {"atoms": "Si2–H9", "group": "H", "length_ang": 1.479, "bond_order": 0.92, "charge": -0.16, "angle_from_the_leaving_atom": 114}, {"atoms": "Si2–H10", "group": "H", "length_ang": 1.482, "bond_order": 0.92, "charge": -0.16, "angle_from_the_leaving_atom": 113}], "other_imaginary_modes_counted_as_real_per_cm": ["3i"]}, {"point": "intermediate 1", "what": "an adduct", "molecules": "Si₂H₅F₂⁻ + NH₄⁺ + 3 H₂O", "free_energy_at_25_C_kJ_per_mol": {"ωB97M-V": 9.8, "PBE0-D3(BJ)": 11.6, "r²SCAN-D4": 12.0, "LC-ωPBE-D3(BJ)": 14.0, "CCSD(T)": 21.5, "ωB97M-V in C-PCM": 4.8}, "energy_without_thermal_terms_by_ωB97M-V_kJ_per_mol": -64.1, "centre": "Si2", "centre's_charge": 0.95, "centre's_neighbours": [{"atoms": "Si2–Si3", "group": "SiH₃, which leaves", "length_ang": 2.355, "bond_order": 0.95, "charge": 0.3}, {"atoms": "Si2–F1", "group": "F", "length_ang": 1.801, "bond_order": 0.4, "charge": -0.65, "hydrogen_bonds_accepted": 1, "angle_from_the_leaving_atom": 93}, {"atoms": "Si2–F4", "group": "F", "length_ang": 1.82, "bond_order": 0.38, "charge": -0.65, "hydrogen_bonds_accepted": 1, "angle_from_the_leaving_atom": 88}, {"atoms": "Si2–H9", "group": "H", "length_ang": 1.486, "bond_order": 0.9, "charge": -0.2, "angle_from_the_leaving_atom": 121}, {"atoms": "Si2–H10", "group": "H", "length_ang": 1.485, "bond_order": 0.91, "charge": -0.19, "angle_from_the_leaving_atom": 120}]}, {"point": "saddle 1", "what": "Between the two ends of its descents, Si2–O8 forms and Si2–Si3 breaks.", "unstable_mode_per_cm": "99i", "that_mode_mostly_changes": ["Si2–Si3"], "free_energy_at_25_C_kJ_per_mol": {"ωB97M-V": 73.8, "PBE0-D3(BJ)": 77.8, "r²SCAN-D4": 76.9, "LC-ωPBE-D3(BJ)": 93.8, "CCSD(T)": 84.6, "ωB97M-V in C-PCM": 69.0}, "energy_without_thermal_terms_by_ωB97M-V_kJ_per_mol": 12.8, "centre": "Si2", "centre's_charge": 1.38, "centre's_neighbours": [{"atoms": "Si2–Si3", "group": "SiH₃, which leaves", "length_ang": 3.103, "bond_order": 0.3, "charge": -0.18}, {"atoms": "Si2–F1", "group": "F", "length_ang": 1.627, "bond_order": 0.6, "charge": -0.59, "hydrogen_bonds_accepted": 0, "angle_from_the_leaving_atom": 74}, {"atoms": "Si2–F4", "group": "F", "length_ang": 1.651, "bond_order": 0.56, "charge": -0.62, "hydrogen_bonds_accepted": 0, "angle_from_the_leaving_atom": 172}, {"atoms": "Si2–H9", "group": "H", "length_ang": 1.463, "bond_order": 0.88, "charge": -0.2, "angle_from_the_leaving_atom": 82}, {"atoms": "Si2–H10", "group": "H", "length_ang": 1.464, "bond_order": 0.88, "charge": -0.19, "angle_from_the_leaving_atom": 82}]}, {"point": "intermediate 2", "what": "an intermediate with the bond broken and a new group on the centre", "molecules": "SiH₄OF₂ + SiH₃⁻ + NH₄⁺ + 2 H₂O", "free_energy_at_25_C_kJ_per_mol": {"ωB97M-V": 59.3, "PBE0-D3(BJ)": 65.9, "r²SCAN-D4": 61.7, "LC-ωPBE-D3(BJ)": 82.2, "CCSD(T)": 72.0, "ωB97M-V in C-PCM": 54.3}, "energy_without_thermal_terms_by_ωB97M-V_kJ_per_mol": -10.6, "centre": "Si2", "centre's_charge": 1.45, "centre's_neighbours": [{"atoms": "Si2–Si3", "group": "SiH₃, which leaves", "length_ang": 4.454, "bond_order": 0, "charge": -0.23}, {"atoms": "Si2–F1", "group": "F", "length_ang": 1.658, "bond_order": 0.56, "charge": -0.59, "hydrogen_bonds_accepted": 1, "angle_from_the_leaving_atom": 77}, {"atoms": "Si2–F4", "group": "F", "length_ang": 1.699, "bond_order": 0.5, "charge": -0.66, "hydrogen_bonds_accepted": 0, "angle_from_the_leaving_atom": 141}, {"atoms": "Si2–O6", "group": "OH₂", "length_ang": 1.918, "bond_order": 0.41, "charge": -0.73, "hydrogen_bonds_accepted": 0, "angle_from_the_leaving_atom": 39}, {"atoms": "Si2–H9", "group": "H", "length_ang": 1.474, "bond_order": 0.87, "charge": -0.22, "angle_from_the_leaving_atom": 125}, {"atoms": "Si2–H10", "group": "H", "length_ang": 1.473, "bond_order": 0.86, "charge": -0.22, "angle_from_the_leaving_atom": 60}]}, {"point": "saddle 2", "what": "Between the two ends of its descents, H19 moves from O6 to O7 and H20 moves from O7 to Si3.", "unstable_mode_per_cm": "1208i", "that_mode_mostly_changes": ["O7–H20", "Si3–H20"], "free_energy_at_25_C_kJ_per_mol": {"ωB97M-V": 68.7, "PBE0-D3(BJ)": 72.1, "r²SCAN-D4": 59.1, "LC-ωPBE-D3(BJ)": 87.4, "CCSD(T)": 81.5, "ωB97M-V in C-PCM": 59.8}, "energy_without_thermal_terms_by_ωB97M-V_kJ_per_mol": 9.5, "centre": "Si2", "centre's_charge": 1.45, "centre's_neighbours": [{"atoms": "Si2–Si3", "group": "SiH₃, which leaves", "length_ang": 4.261, "bond_order": 0, "charge": -0.02}, {"atoms": "Si2–F1", "group": "F", "length_ang": 1.646, "bond_order": 0.58, "charge": -0.61, "hydrogen_bonds_accepted": 0, "angle_from_the_leaving_atom": 73}, {"atoms": "Si2–F4", "group": "F", "length_ang": 1.695, "bond_order": 0.51, "charge": -0.66, "hydrogen_bonds_accepted": 0, "angle_from_the_leaving_atom": 97}, {"atoms": "Si2–O6", "group": "OH₂", "length_ang": 1.951, "bond_order": 0.39, "charge": -0.73, "hydrogen_bonds_accepted": 0, "angle_from_the_leaving_atom": 83}, {"atoms": "Si2–H9", "group": "H", "length_ang": 1.474, "bond_order": 0.87, "charge": -0.22, "angle_from_the_leaving_atom": 166}, {"atoms": "Si2–H10", "group": "H", "length_ang": 1.472, "bond_order": 0.86, "charge": -0.22, "angle_from_the_leaving_atom": 44}], "other_changing_bonds": [{"atoms": "Si3–H20", "length_ang": 1.852, "bond_order": 0.55}, {"atoms": "O6–H19", "length_ang": 1.031, "bond_order": 0.64}, {"atoms": "O7–H19", "length_ang": 1.537, "bond_order": 0.2}, {"atoms": "O7–H20", "length_ang": 1.231, "bond_order": 0.4}]}, {"point": "the products' complex", "molecules": "SiH₃OF₂⁻ + SiH₄ + NH₄⁺ + 2 H₂O", "free_energy_at_25_C_kJ_per_mol": {"ωB97M-V": -97.3, "PBE0-D3(BJ)": -74.6, "r²SCAN-D4": -88.8, "LC-ωPBE-D3(BJ)": -81.6, "CCSD(T)": -86.5, "ωB97M-V in C-PCM": -105.6}, "energy_without_thermal_terms_by_ωB97M-V_kJ_per_mol": -167.9, "centre": "Si2", "centre's_charge": 1.45, "centre's_neighbours": [{"atoms": "Si2–Si3", "group": "SiH₄, which leaves", "length_ang": 4.176, "bond_order": 0, "charge": 0.57}, {"atoms": "Si2–F1", "group": "F", "length_ang": 1.777, "bond_order": 0.42, "charge": -0.65, "hydrogen_bonds_accepted": 1}, {"atoms": "Si2–F4", "group": "F", "length_ang": 1.743, "bond_order": 0.46, "charge": -0.68, "hydrogen_bonds_accepted": 0}, {"atoms": "Si2–O8", "group": "OH", "length_ang": 1.694, "bond_order": 0.67, "charge": -0.88, "hydrogen_bonds_accepted": 1}, {"atoms": "Si2–H9", "group": "H", "length_ang": 1.484, "bond_order": 0.85, "charge": -0.24}, {"atoms": "Si2–H10", "group": "H", "length_ang": 1.484, "bond_order": 0.84, "charge": -0.25}]}], "barrier": {"at_25_C_kJ_per_mol": {"ωB97M-V": 73.8, "PBE0-D3(BJ)": 77.8, "r²SCAN-D4": 76.9, "LC-ωPBE-D3(BJ)": 93.8, "CCSD(T)": 84.6, "ωB97M-V in C-PCM": 69.0}, "range_over_the_methods_kJ_per_mol": 24.8, "that_range_as_percent_of_ωB97M-V's_barrier": 34, "by_ωB97M-V_it_runs": "from the separate reactants to saddle 1", "its_parts_by_ωB97M-V_kJ_per_mol": {"energy_in_a_vacuum": 13.3, "the_continuum": -0.6, "zero_point_energy": 6.4, "thermal_enthalpy": -1.3, "minus_T_times_entropy": 55.9}, "the_same_rise_by_the_structures'_B3LYP-D4_kJ_per_mol": 100.3}, "rates": [{"celsius": 25, "barrier_by_ωB97M-V_kJ_per_mol": 73.8, "log10_of_the_rate_per_second_with_1_mol_per_L_of_etchant_with_its_parts_together": {"ωB97M-V": -0.1, "PBE0-D3(BJ)": -0.8, "r²SCAN-D4": -0.7, "LC-ωPBE-D3(BJ)": -3.6, "CCSD(T)": -2.0, "ωB97M-V in C-PCM": 0.7}}, {"celsius": 80, "barrier_by_ωB97M-V_kJ_per_mol": 83.6, "log10_of_the_rate_per_second_with_1_mol_per_L_of_etchant_with_its_parts_together": {"ωB97M-V": 0.5, "PBE0-D3(BJ)": -0.1, "r²SCAN-D4": 0.0, "LC-ωPBE-D3(BJ)": -2.5, "CCSD(T)": -1.1, "ωB97M-V in C-PCM": 1.2}}], "another_path": {"mechanism": "associative: the centre takes a new group, and the bond breaks afterwards", "points": ["the reactants' complex", "held point 1", "intermediate 1", {"point": "held point 2", "what": "No lower saddle was found for this part, in which Si2–Si3 breaks. In its place this is the structure relaxed with Si2–Si3 held apart, from which DFT falls to the bonded side when it's let go.", "force_left_on_that_bond_eV_per_ang": 0.1, "free_energy_at_25_C_kJ_per_mol": {"ωB97M-V": 71.1, "PBE0-D3(BJ)": 77.3, "r²SCAN-D4": 74.6, "LC-ωPBE-D3(BJ)": 95.2, "CCSD(T)": 80.4, "ωB97M-V in C-PCM": 65.2}, "energy_without_thermal_terms_by_ωB97M-V_kJ_per_mol": 7.3, "centre": "Si2", "centre's_charge": 1.5, "centre's_neighbours": [{"atoms": "Si2–Si3", "group": "SiH₃, which leaves", "length_ang": 3.817, "bond_order": 0.06, "charge": -0.29}, {"atoms": "Si2–F1", "group": "F", "length_ang": 1.612, "bond_order": 0.64, "charge": -0.58, "hydrogen_bonds_accepted": 0, "angle_from_the_leaving_atom": 73}, {"atoms": "Si2–F4", "group": "F", "length_ang": 1.617, "bond_order": 0.63, "charge": -0.59, "hydrogen_bonds_accepted": 0, "angle_from_the_leaving_atom": 177}, {"atoms": "Si2–H9", "group": "H", "length_ang": 1.464, "bond_order": 0.89, "charge": -0.19, "angle_from_the_leaving_atom": 74}, {"atoms": "Si2–H10", "group": "H", "length_ang": 1.465, "bond_order": 0.89, "charge": -0.18, "angle_from_the_leaving_atom": 73}]}, {"point": "intermediate 3", "what": "an intermediate with the bond broken and a new group on the centre", "molecules": "SiH₂F₂ + SiH₃⁻ + NH₄⁺ + 3 H₂O", "free_energy_at_25_C_kJ_per_mol": {"ωB97M-V": 64.5, "PBE0-D3(BJ)": 74.4, "r²SCAN-D4": 69.8, "LC-ωPBE-D3(BJ)": 91.6, "CCSD(T)": 76.3, "ωB97M-V in C-PCM": 55.4}, "energy_without_thermal_terms_by_ωB97M-V_kJ_per_mol": -0.9, "centre": "Si2", "centre's_charge": 1.47, "centre's_neighbours": [{"atoms": "Si2–Si3", "group": "SiH₃, which leaves", "length_ang": 3.842, "bond_order": 0, "charge": -0.29}, {"atoms": "Si2–F1", "group": "F", "length_ang": 1.621, "bond_order": 0.62, "charge": -0.59, "hydrogen_bonds_accepted": 0, "angle_from_the_leaving_atom": 165}, {"atoms": "Si2–F4", "group": "F", "length_ang": 1.634, "bond_order": 0.59, "charge": -0.61, "hydrogen_bonds_accepted": 0, "angle_from_the_leaving_atom": 93}, {"atoms": "Si2–H9", "group": "H", "length_ang": 1.462, "bond_order": 0.88, "charge": -0.19, "angle_from_the_leaving_atom": 59}, {"atoms": "Si2–H10", "group": "H", "length_ang": 1.462, "bond_order": 0.88, "charge": -0.2, "angle_from_the_leaving_atom": 71}]}, {"point": "saddle 3", "what": "Between the two ends of its descents, Si2–O6 forms, H18 moves from O6 to O7 and H21 moves from O7 to Si3.", "unstable_mode_per_cm": "1204i", "that_mode_mostly_changes": ["O7–H21", "Si3–H21"], "free_energy_at_25_C_kJ_per_mol": {"ωB97M-V": 74.9, "PBE0-D3(BJ)": 76.9, "r²SCAN-D4": 64.9, "LC-ωPBE-D3(BJ)": 93.3, "CCSD(T)": 88.2, "ωB97M-V in C-PCM": 64.0}, "energy_without_thermal_terms_by_ωB97M-V_kJ_per_mol": 18.6, "centre": "Si2", "centre's_charge": 1.46, "centre's_neighbours": [{"atoms": "Si2–Si3", "group": "SiH₃, which leaves", "length_ang": 4.011, "bond_order": 0, "charge": -0.02}, {"atoms": "Si2–F1", "group": "F", "length_ang": 1.634, "bond_order": 0.6, "charge": -0.6, "hydrogen_bonds_accepted": 0, "angle_from_the_leaving_atom": 166}, {"atoms": "Si2–F4", "group": "F", "length_ang": 1.672, "bond_order": 0.54, "charge": -0.64, "hydrogen_bonds_accepted": 0, "angle_from_the_leaving_atom": 97}, {"atoms": "Si2–O6", "group": "OH₂", "length_ang": 2.1, "bond_order": 0.29, "charge": -0.72, "hydrogen_bonds_accepted": 1, "angle_from_the_leaving_atom": 85}, {"atoms": "Si2–H9", "group": "H", "length_ang": 1.468, "bond_order": 0.87, "charge": -0.21, "angle_from_the_leaving_atom": 57}, {"atoms": "Si2–H10", "group": "H", "length_ang": 1.468, "bond_order": 0.87, "charge": -0.21, "angle_from_the_leaving_atom": 69}], "other_changing_bonds": [{"atoms": "Si3–H21", "length_ang": 1.856, "bond_order": 0.54}, {"atoms": "O6–H18", "length_ang": 1.038, "bond_order": 0.63}, {"atoms": "O7–H18", "length_ang": 1.515, "bond_order": 0.21}, {"atoms": "O7–H21", "length_ang": 1.23, "bond_order": 0.4}], "other_imaginary_modes_counted_as_real_per_cm": ["21i"]}, "the products' complex"], "barrier_at_25_C_kJ_per_mol": {"ωB97M-V": 74.9, "PBE0-D3(BJ)": 77.3, "r²SCAN-D4": 74.6, "LC-ωPBE-D3(BJ)": 95.2, "CCSD(T)": 88.2, "ωB97M-V in C-PCM": 65.2}}, "net_reaction": {"about": "That bond's reaction with the neutral reagent, between separate molecules in the continuum with no explicit water, each at 1 mol/L but for water, which is pure. Against eight measured equilibria, ωB97M-V's net reactions are 28 kJ/mol (109%) too favourable for the four in which HF replaces a borate's OH, and 6 (47%) off on average for the rest. Against the NBS tables (Wagman et al., J. Phys. Chem. Ref. Data 11, Suppl. 2, 1982), ωB97M-V in SMD hydrates a lone HF 14 kJ/mol (43%) too weakly, and a water 4 kJ/mol (16%) too strongly, which by itself makes the side with HF too high.", "smiles": "F + F[SiH2][SiH3] >> F[SiH2]F + [SiH4]", "free_energy_at_25_C_kJ_per_mol": {"ωB97M-V": -147.7, "PBE0-D3(BJ)": -125.5, "r²SCAN-D4": -142.9, "LC-ωPBE-D3(BJ)": -132.2, "CCSD(T)": -144.3, "ωB97M-V in C-PCM": -149.1}, "energy_without_thermal_terms_by_ωB97M-V_kJ_per_mol": -142.9}, "other_saddles_or_held_points": {"about": "These are the structures' own B3LYP-D4 energies, with no thermal terms, above the reactants' complex. None is on the paths above.", "list": [{"between": ["intermediate 3", "intermediate 2"], "is_a_saddle": false, "energy_kJ_per_mol": 82.9, "changing_bonds_ang": ["Si–O 3.37"]}, {"between": ["the products' complex", "intermediate 1"], "is_a_saddle": true, "energy_kJ_per_mol": 85.7, "changing_bonds_ang": ["Si–H 1.80", "O–H 1.30"]}]}, "starts_in_the_search": 8335, "series": ["Si–SiH₃, with H or F on the centre, in which what changes is the number of F groups on the centre", "SiH₂F–SiH₃ with each etchant"], "structures_ang": {"the separate cluster": ["F 0.768 0.328 -2.106", "Si 0.997 -0.154 -0.556", "Si -1.007 0.138 0.632", "H 2.106 0.674 -0.023", "H 1.417 -1.574 -0.622", "H -2.090 -0.667 0.011", "H -0.794 -0.316 2.031", "H -1.397 1.571 0.634"], "the reactants' complex": ["F -1.377 -1.271 3.752", "Si -0.338 -1.014 2.470", "Si -1.193 0.922 1.456", "F 0.350 -1.472 -1.615", "N 0.392 1.001 -2.479", "O 2.134 1.790 -0.355", "O -2.156 -2.129 -1.237", "O 1.310 -0.675 0.604", "H -0.477 -2.280 1.721", "H 0.956 -0.873 3.171", "H -0.262 2.064 1.655", "H -1.389 0.723 -0.002", "H -2.505 1.286 2.056", "H 0.777 1.108 -3.422", "H 0.331 -0.029 -2.211", "H 1.016 1.468 -1.785", "H -0.538 1.429 -2.446", "H 1.808 2.488 0.233", "H 1.899 0.944 0.096", "H -1.206 -1.870 -1.371", "H -2.569 -1.343 -0.851", "H 0.954 -1.048 -0.264", "H 2.082 -1.219 0.825"], "held point 1": ["F -1.991 2.998 0.468", "Si -0.977 1.710 0.586", "Si -1.945 0.165 2.071", "F 0.097 -1.689 -0.325", "N 1.196 -0.326 -2.263", "O -2.298 -2.157 -1.239", "O 2.845 1.163 -0.465", "O 1.908 -0.737 1.260", "H -0.815 1.209 -0.796", "H 0.308 2.253 1.086", "H -3.008 -0.620 1.394", "H -0.905 -0.754 2.597", "H -2.549 0.912 3.206", "H 0.707 -0.930 -1.530", "H 1.725 -0.910 -2.918", "H 0.506 0.221 -2.787", "H 1.843 0.319 -1.759", "H -2.932 -1.835 -0.582", "H -1.403 -1.971 -0.843", "H 2.526 0.562 0.257", "H 2.485 2.035 -0.244", "H 1.512 -0.490 2.108", "H 1.165 -1.130 0.719"], "intermediate 1": ["F -0.364 -1.130 -2.468", "Si -1.510 -0.824 -1.114", "Si -0.280 -2.152 0.394", "F -2.687 -0.499 0.235", "N 0.206 2.369 0.724", "O 2.188 -0.354 -2.245", "O 2.382 0.675 0.275", "O -1.871 1.148 2.178", "H -1.253 0.635 -1.225", "H -2.612 -1.418 -1.912", "H -1.109 -3.297 0.872", "H 0.096 -1.375 1.610", "H 0.976 -2.728 -0.164", "H -0.542 1.915 1.305", "H 1.006 1.704 0.569", "H -0.192 2.633 -0.184", "H 0.546 3.213 1.196", "H 1.263 -0.676 -2.363", "H 2.745 -1.136 -2.378", "H 2.435 -0.061 0.903", "H 2.328 0.254 -0.621", "H -2.216 0.509 1.510", "H -1.535 0.596 2.901"], "saddle 1": ["F 2.133 1.970 1.348", "Si 0.549 1.932 0.977", "Si 2.006 0.535 -1.380", "F -0.018 2.707 2.320", "N -1.279 -1.976 0.422", "O -1.339 0.190 -1.399", "O 1.443 -2.072 1.146", "O -2.906 1.772 0.286", "H -0.045 0.605 1.136", "H 0.173 2.870 -0.082", "H 1.937 -0.135 -2.745", "H 2.832 -0.538 -0.673", "H 3.128 1.517 -1.661", "H -2.389 1.218 -0.339", "H 1.861 -2.945 1.079", "H -1.373 -1.230 -0.305", "H -1.835 -1.721 1.245", "H -0.270 -2.064 0.695", "H -1.565 0.087 -2.337", "H -1.620 -2.869 0.053", "H 1.935 -1.513 0.514", "H -2.983 1.227 1.084", "H -0.374 0.433 -1.384"], "intermediate 2": ["F -2.163 -0.338 -0.649", "Si -1.775 0.135 -2.190", "Si 2.086 -1.441 -0.627", "F -3.267 -0.410 -2.791", "N 0.604 0.388 2.344", "O -0.078 0.741 -1.535", "O -0.103 2.498 0.536", "O -0.831 -1.824 1.340", "H -2.057 1.550 -2.490", "H -0.997 -0.819 -2.999", "H 3.227 -2.085 -1.401", "H 2.858 -1.094 0.643", "H 1.452 -2.733 -0.102", "H 0.360 1.201 1.739", "H 1.607 0.189 2.256", "H 0.057 -0.453 2.033", "H -1.347 -1.385 0.638", "H 0.650 0.023 -1.281", "H -0.082 1.418 -0.806", "H 0.388 0.606 3.322", "H -0.969 2.907 0.697", "H 0.519 3.240 0.463", "H -0.139 -2.313 0.858"], "saddle 2": ["F -1.085 -1.259 0.444", "Si -0.774 -0.686 1.956", "Si -2.210 2.595 -0.353", "F -2.280 -1.192 2.549", "N 0.745 -0.975 -2.033", "O 0.960 -0.088 1.291", "O 0.618 1.435 -0.738", "O 2.267 -2.182 0.125", "H -0.002 -1.589 2.829", "H -1.040 0.742 2.193", "H -2.422 3.476 0.861", "H -3.281 1.548 -0.125", "H -2.869 3.439 -1.425", "H 0.697 0.012 -1.649", "H 1.312 -1.547 -1.378", "H 1.175 -0.980 -2.964", "H -0.200 -1.368 -2.095", "H 1.522 -0.828 0.946", "H 0.887 0.590 0.517", "H -0.498 1.943 -0.620", "H 1.235 2.165 -0.902", "H 3.237 -2.203 0.092", "H 2.006 -3.048 0.478"], "the products' complex": ["F -2.031 -0.375 -0.645", "Si -1.797 -1.645 0.576", "Si 2.300 -0.852 0.714", "F -1.551 -2.874 1.786", "N -0.496 2.100 0.701", "O -0.377 -0.054 -2.734", "O 0.950 2.104 -1.713", "O -0.953 -0.503 1.499", "H -3.269 -1.739 0.734", "H -1.056 -2.449 -0.428", "H 1.541 -1.006 -0.547", "H 3.751 -1.005 0.430", "H 1.889 -1.894 1.685", "H -0.001 2.613 1.438", "H 0.080 2.109 -0.176", "H -1.393 2.563 0.523", "H -0.668 1.111 1.015", "H -0.989 -0.223 -1.981", "H 0.189 -0.840 -2.774", "H 1.891 1.896 -1.604", "H 0.553 1.301 -2.138", "H -0.630 -0.833 2.349", "H 2.066 0.494 1.289"], "held point 2": ["F 2.839 1.947 -0.048", "Si 1.290 1.673 0.306", "Si 2.328 -0.905 -2.311", "F 0.925 2.800 1.406", "N -0.905 -1.447 1.893", "O -0.671 -1.295 -0.909", "O -2.134 1.075 2.084", "O -2.328 0.897 -0.633", "H 1.178 0.370 0.965", "H 0.475 1.934 -0.882", "H 2.775 0.256 -3.195", "H 2.493 -2.009 -3.353", "H 3.658 -1.124 -1.594", "H -1.726 0.135 -0.820", "H -2.211 1.146 1.099", "H -1.523 -2.201 2.211", "H -0.768 -1.509 0.856", "H -0.001 -1.531 2.368", "H 0.249 -1.127 -1.301", "H -1.336 -0.515 2.108", "H -1.581 1.823 2.357", "H -1.986 1.628 -1.169", "H -1.040 -2.020 -1.439"], "intermediate 3": ["F -0.684 -1.885 2.577", "Si -1.341 -0.796 1.573", "Si -2.148 2.333 -0.505", "F -2.905 -1.267 1.611", "N 1.232 -0.897 -2.050", "O 1.131 -0.130 1.469", "O 1.040 1.540 -0.663", "O 2.091 -2.366 0.201", "H -1.350 0.535 2.179", "H -0.934 -1.030 0.188", "H -3.031 1.124 -0.197", "H -3.006 2.901 -1.635", "H -2.686 3.235 0.605", "H 1.179 0.068 -1.646", "H 0.302 -1.182 -2.378", "H 1.885 -0.915 -2.840", "H 1.555 -1.553 -1.299", "H 1.201 0.572 0.772", "H 1.478 0.262 2.284", "H 1.591 2.323 -0.819", "H 0.076 1.872 -0.655", "H 1.525 -3.116 0.442", "H 1.801 -1.627 0.788"], "saddle 3": ["F -0.428 -2.324 2.392", "Si -1.165 -1.189 1.476", "Si -2.342 2.190 -0.338", "F -2.659 -1.941 1.471", "N 1.372 -0.470 -2.127", "O 0.746 -0.319 1.427", "O 0.662 1.493 -0.357", "O 2.290 -2.168 -0.027", "H -1.564 0.014 2.217", "H -0.924 -1.266 0.031", "H -2.864 3.019 0.816", "H -3.250 0.981 -0.246", "H -2.962 2.919 -1.512", "H 1.783 -1.185 -1.487", "H 0.535 -0.853 -2.579", "H 1.111 0.375 -1.542", "H 2.053 -0.210 -2.848", "H 0.770 0.477 0.762", "H 1.076 0.013 2.278", "H 1.172 2.307 -0.226", "H -0.523 1.824 -0.369", "H 3.239 -2.126 0.166", "H 1.869 -1.561 0.622"]}, "run_times": ["search by a learned potential (OrbMol-v2) plus a model of solvation, 2 runs (15 to 23 atoms): 397 to 967 s each on 16 vCPUs (AMD EPYC).", "convergence of saddles, with the descents to their ends, by B3LYP-D4 in C-PCM water, in PySCF, 7 runs (23 atoms): 379 to 808 s each on 8 vCPUs (AMD EPYC, Intel Xeon).", "relaxation of the lowest candidates by B3LYP-D4 in C-PCM water, in PySCF, 5 runs (23 atoms): 239 to 354 s each on 8 vCPUs (AMD EPYC, Intel Xeon).", "vibrations by B3LYP-D4 in C-PCM water, in PySCF, 10 runs (23 atoms): 349 to 767 s each on 16 vCPUs (AMD EPYC, Intel Xeon).", "def2-TZVPD single points in PySCF, in four functionals in SMD water, and in ωB97M-V also in C-PCM and a vacuum, 17 runs (2 to 23 atoms): 11 to 743 s each on 4 vCPUs (AMD EPYC, Intel Xeon).", "search by a learned potential (OrbMol-v2) plus a model of solvation, 4 runs (2 to 8 atoms): 11 to 25 s each on 4 vCPUs (AMD EPYC).", "relaxation of the lowest candidates by B3LYP-D4 in C-PCM water, in PySCF, 5 runs (2 to 15 atoms): 12 to 152 s each on 4 vCPUs (AMD EPYC).", "vibrations by B3LYP-D4 in C-PCM water, in PySCF, 5 runs (2 to 15 atoms): 7 to 250 s each on 4 vCPUs (AMD EPYC)."]}